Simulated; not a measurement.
{"formula": "CaCu3Al5", "space_group": "Cmcm", "property": "Bader charges", "method": {"name": "r²SCAN, with Bader's analysis of the density", "program": "our DFT code", "known_error": "In our tests on over 100 crystals, our DFT code's and VASP's mean charges of an element differed by 0.01 e in the median, and by about 0.3 e at most, in perchlorates, where our DFT code's match a calculation with all the electrons."}, "notes": ["Sites are numbered by element in the order of the structure's list, and are given only where an element's atoms differ by 0.05 e or more.", "A Bader charge is not an oxidation state: in a salt it's usually smaller, and in an alloy it also counts how the atoms share the space.", "Our own script averages the atoms' charges, and gives any maximum of the density on a bond between two like atoms of a non-metal or metalloid to those atoms.", "Electrons between the atoms, as in an electride, count as an atom's unless the density has a maximum there."], "values": {"mean_charges_e": {"Ca": 1.44, "Cu": -2.35, "Al": 1.12}, "charges_of_unlike_sites_e": {"Cu1": -2.14, "Cu2": -2.45, "Al1": 1.15, "Al2": 1.21, "Al3": 1.02}, "mean_basin_volumes_Å3": {"Ca": 15.5, "Cu": 26.8, "Al": 11.7}}, "structure": {"cell": {"a": 3.932, "b": 12.456, "c": 12.622}, "sites": [["Ca", "4c", 0, 0.1549, 0.25], ["Cu", "4c", 0, 0.8671, 0.25], ["Cu", "8f", 0, 0.3908, 0.542], ["Al", "4a", 0, 0, 0], ["Al", "8f", 0, 0.2006, 0.5655], ["Al", "8f", 0, 0.4404, 0.149]], "relaxed_in": "r²SCAN", "starting_structure": "a calculated one from the Alexandria database"}, "ground_state": {"method": "r²SCAN", "program": "our DFT code", "energy_above_hull_meV_per_atom": 75, "magnetic_order": "none"}, "run_times": {"this_property": ["Our DFT code, r²SCAN single point with Bader charges (18 atoms, 324 k-points): 20 s on 16 vCPUs (AMD EPYC)."]}}